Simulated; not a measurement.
{"formula": "BaGaAl3", "space_group": "I4mm", "property": "Bader charges", "method": {"name": "r²SCAN, with Bader's analysis of the density", "program": "our DFT code", "known_error": "In our tests on over 100 crystals, our DFT code's and VASP's mean charges of an element differed by 0.01 e in the median, and by about 0.3 e at most, in perchlorates, where our DFT code's match a calculation with all the electrons."}, "notes": ["Sites are numbered by element in the order of the structure's list, and are given only where an element's atoms differ by 0.05 e or more.", "A Bader charge is not an oxidation state: in a salt it's usually smaller, and in an alloy it also counts how the atoms share the space.", "Our own script averages the atoms' charges, and gives any maximum of the density on a bond between two like atoms of a non-metal or metalloid to those atoms.", "Electrons between the atoms, as in an electride, count as an atom's unless the density has a maximum there."], "values": {"mean_charges_e": {"Ba": 1.15, "Ga": -1.59, "Al": 0.14}, "charges_of_unlike_sites_e": {"Al1": -0.1, "Al2": 0.27}, "mean_basin_volumes_Å3": {"Ba": 26.3, "Ga": 29.4, "Al": 19.7}}, "structure": {"cell": {"a": 4.532, "c": 11.189}, "sites": [["Ba", "2a", 0, 0, 0], ["Ga", "2a", 0, 0, 0.3826], ["Al", "2a", 0, 0, 0.6202], ["Al", "4b", 0, 0.5, 0.2528]], "relaxed_in": "r²SCAN", "starting_structure": "a calculated one from the Alexandria database"}, "ground_state": {"method": "r²SCAN", "program": "our DFT code", "energy_above_hull_meV_per_atom": 0, "magnetic_order": "none"}, "run_times": {"this_property": ["Our DFT code, r²SCAN single point with Bader charges (5 atoms, 864 k-points): 14 s on 4 vCPUs (AMD EPYC)."]}}